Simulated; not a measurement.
{"material": "ScPd₂Ga on Ga₂AsP(001)", "family": "metallic compounds on III–V and II–VI semiconductors", "design": {"semiconductor": "Ga2AsP", "face": "(001)", "contact": "ScPd2Ga"}, "name": "ScPd₂Ga on Ga₂AsP(001)", "semiconductor": "Ga2AsP", "semiconductor_face": "(001)", "contact": "ScPd2Ga", "contact_structure": "relaxed from COD 1523491", "contact_space_group": "Fm-3m", "spin": "none, so any magnetic order is left out", "terminating_element": null, "segregated_element": null, "method": "Periodic cells of alternating semiconductor and contact, each with two interfaces and its own orientation of the contact, which takes the strain. The learned potential PET-MAD chose each cell's endings and arrangement. Our DFT code then relaxed all but the semiconductor's middle in r²SCAN (with that build's own PAW datasets, at 480 eV). That build's own runs of the bulk crystals set its energies and levels against tables of the crystals' lattices, energies of formation and HSE06 band edges. Those tables and the comparison with measurements were made beforehand, with older builds of our DFT code. A barrier joins r²SCAN's Fermi level to the bulk's HSE06 band edges through the electrostatic potential in that middle, with spin–orbit coupling in the valence edge. It and the interface energy are means of the cell's two interfaces. The interface energy is against the bulk semiconductor and the strained contact, whose strain energy is the learned potential's, at the chemical potentials given, which are in the middle of any range that is left free, and against the pure element for any added atoms. That with no reservoir has each cell at the potentials that favour it least, of those that the two crystals allow with the difference between the two mixed elements held as given. A relaxation has settled once its forces are under 0.12 eV/Å and the next step promises under 0.03 eV, or once they are under 0.35 eV/Å and two steps have gained under 0.03 eV.", "check_against_measurements": {"summary": "This method failed its comparison with measurements on such contacts. Against 47 published barriers of cleanly laid contacts on III–V crystals, nearly all pure metals and two on an antimony-covered face, it was 0.30 eV off (root mean square), and 0.19 eV too low on average. The difference between two contacts on one crystal was 0.22 eV off, which is worse than the 0.17 eV of predicting none, though the difference between two semiconductors under one metal did beat that. These compounds, the ordered alloys and interface energies are unchecked. So these values are this method's, and aren't known to be a real contact's.", "properties": {}}, "notes": ["arsenic's chemical potential is against its layers as r²SCAN relaxed them, which lie much further apart than in grey arsenic", "every interface is clean and at 0 K; the search lets the outer 3 to 4 Å of each crystal mix, which for a reactive metal can take up most or all of the contact, as that may be only 11 Å thick", "the search is short and can miss the lowest arrangement, and the barriers have no image lowering or band bending", "the k-mesh is shifted to leave out the zone's centre, so states at a band's very edge aren't sampled; a negative barrier means that the Fermi level lies in the band, and its size is rough", "VASP supplied the band edges' small steps from the k-mesh to the true extrema, and the spin–orbit shift", "the two mixed elements' chemical potentials differ as the energies of formation of GaAs and GaP do, or as nearly as the contact allows", "Ga₂AsP is an ordered crystal, which stands for the alloy with equal parts"], "caution": "Some of these results are doubtful; see the notes after them.", "electron_barrier_eV": 0.7, "hole_barrier_eV": 1.1, "hse06_band_gap_eV": 1.81, "interface_energy_J_per_m2": 0.6, "interface_energy_with_no_reservoir_J_per_m2": 1.82, "values_are": "means over the cells", "cells_without_a_result": 0, "barrier_standard_error_eV": 0.1, "barrier_standard_error_is": "from the 0.14 eV by which such a contact's cells usually scatter", "chemical_potentials_against_the_elements_eV": {"Ga": -0.44, "As": -0.44, "P": -0.59, "Sc": -1.57, "Pd": -0.79}, "cells": [{"contact_face": "(111)", "contact_strains_percent": [5.3, 1.3], "area_angstrom2": 92.7, "formula": "As30Ga69P30Pd32Sc21", "electron_barrier_eV": 0.69, "hole_barrier_eV": 1.12, "interface_energy_J_per_m2": 0.45, "rough_electron_barriers_at_the_semiconductors_upper_and_lower_faces_from_the_field_in_its_middle_eV": [0.51, 0.87], "k_mesh": [4, 2, 1], "largest_force_eV_per_angstrom": 0.098, "relaxation_settled": true, "thickest_mixed_layer_angstrom": 0.0, "contact_atoms": 68, "contact_atoms_over_3.6_angstrom_from_the_semiconductors": 42, "structure_from_the_learned_potential": {"lattice_angstrom": [[-0.0, 7.861, 0.0], [-11.791, -3.931, 0.0], [-3.03, 1.502, 38.916]], "species": ["Ga", "Ga", "Ga", "Ga", "Ga", "Pd", "Pd", "Pd", "Pd", "Pd", "Sc", "Sc", "Pd", "Pd", "Sc", "Sc", "Sc", "P", "P", "P", "P", "P", "P", "Ga", "Ga", "Ga", "Ga", "Ga", "Ga", "As", "As", "As", "As", "As", "As", "Ga", "Ga", "Ga", "Ga", "Ga", "Ga", "P", "P", "P", "P", "P", "P", "Ga", "Ga", "Ga", "Ga", "Ga", "Ga", "As", "As", "As", "As", "As", "As", "Ga", "Ga", "Ga", "Ga", "Ga", "Ga", "P", "P", "P", "P", "P", "P", "Ga", "Ga", "Ga", "Ga", "Ga", "Ga", "As", "As", "As", "As", "As", "As", "Ga", "Ga", "Ga", "Ga", "Ga", "Ga", "P", "P", "P", "P", "P", "P", "Ga", "Ga", "Ga", "Ga", "Ga", "Ga", "As", "As", "As", "As", "As", "As", "Ga", "Ga", "Ga", "Ga", "Ga", "Ga", "P", "P", "P", "P", "P", "P", "Ga", "Ga", "Ga", "Ga", "Ga", "Ga", "As", "As", "As", "As", "As", "As", "Sc", "Sc", "Sc", "Sc", "Sc", "Sc", "Pd", "Pd", "Pd", "Pd", "Pd", "Pd", "Ga", "Ga", "Ga", "Ga", "Ga", "Pd", "Pd", "Pd", "Pd", "Sc", "Sc", "Sc", "Sc", "Sc", "Pd", "Pd", "Pd", "Pd", "Pd", "Ga", "Ga", "Ga", "Ga", "Ga", "Pd", "Pd", "Pd", "Pd", "Pd", "Sc", "Sc", "Sc", "Sc", "Sc", "Pd", "Pd", "Pd", "Pd", "Pd"], "cartesian_positions_angstrom": [[-3.667, 0.262, -15.912], [-10.139, -3.243, -15.911], [-5.642, 4.634, -15.897], [-0.582, 4.587, -15.708], [-8.004, 0.761, -15.955], [-7.843, 3.335, -15.35], [-0.516, -0.396, -14.928], [-5.951, -0.678, -15.175], [-3.171, 4.03, -14.853], [-10.047, -0.568, -15.116], [-5.322, 2.13, -14.179], [-10.151, 2.094, -14.01], [-2.517, 1.487, -14.112], [-1.202, 5.39, -13.36], [-7.938, -2.086, -13.722], [-4.188, 5.953, -13.418], [-11.631, -1.949, -13.359], [-5.938, 0.001, -12.735], [-9.736, -0.083, -12.673], [-1.824, -0.258, -12.691], [-2.242, 3.431, -12.684], [-9.771, 4.109, -12.487], [-5.98, 4.068, -12.568], [-3.906, 0.02, -11.274], [-0.002, 4.094, -11.338], [-7.816, -0.012, -11.229], [-4.042, 3.831, -11.131], [-11.768, 3.944, -11.112], [-7.844, 3.966, -11.081], [-7.859, 1.938, -9.757], [-3.916, 5.88, -9.795], [-0.028, 2.081, -9.806], [-11.766, 1.978, -9.72], [-3.968, 1.888, -9.725], [-7.841, -1.918, -9.691], [-5.866, 5.884, -8.296], [-1.961, 1.975, -8.322], [-1.974, 5.895, -8.312], [-9.801, 1.964, -8.282], [-9.85, -1.928, -8.325], [-5.924, 1.918, -8.279], [-9.83, 0.008, -6.951], [-9.83, 3.95, -6.981], [-5.891, -0.028, -6.944], [-5.89, 3.906, -6.971], [-1.962, 0.004, -6.979], [-1.971, 3.931, -6.971], [-7.861, -0.0, -5.61], [-7.861, 3.931, -5.61], [-3.93, -0.0, -5.61], [-3.93, 3.931, -5.61], [0.0, 0.0, -5.61], [-0.0, 3.931, -5.61], [-7.861, 1.965, -4.171], [-7.861, -1.965, -4.171], [-3.93, 1.965, -4.171], [-3.93, 5.896, -4.171], [-11.791, -1.965, -4.171], [-11.791, 1.965, -4.171], [-9.826, 1.965, -2.731], [-9.826, -1.965, -2.731], [-5.896, 1.965, -2.731], [-5.896, 5.896, -2.731], [-1.965, 1.965, -2.731], [-1.965, 5.896, -2.731], [-9.826, -0.0, -1.39], [-9.826, 3.931, -1.39], [-5.896, -0.0, -1.39], [-5.896, 3.931, -1.39], [-1.965, -0.0, -1.39], [-1.965, 3.931, -1.39], [-7.861, -0.0, -0.048], [-7.861, 3.931, -0.048], [-3.93, -0.0, -0.048], [-3.93, 3.931, -0.048], [0.0, 0.0, -0.048], [-0.0, 3.931, -0.048], [-7.861, 1.965, 1.39], [-7.861, -1.965, 1.39], [-3.93, 1.965, 1.39], [-3.93, 5.896, 1.39], [-11.791, -1.965, 1.39], [-11.791, 1.965, 1.39], [-9.826, 1.965, 2.83], [-9.826, -1.965, 2.83], [-5.896, 1.965, 2.83], [-5.896, 5.896, 2.83], [-1.965, 1.965, 2.83], [-1.965, 5.896, 2.83], [-9.826, -0.0, 4.172], [-9.826, 3.931, 4.172], [-5.896, -0.0, 4.172], [-5.896, 3.931, 4.172], [-1.965, -0.0, 4.172], [-1.965, 3.931, 4.172], [-7.861, -0.0, 5.513], [-7.861, 3.931, 5.513], [-3.93, -0.0, 5.513], [-3.93, 3.931, 5.513], [0.0, 0.0, 5.513], [-0.0, 3.931, 5.513], [-7.877, 1.962, 6.967], [-7.861, -1.965, 6.964], [-3.936, 1.964, 6.965], [-3.931, 5.898, 6.954], [-11.776, -1.968, 6.967], [-11.789, 1.965, 6.97], [-5.912, 1.961, 8.381], [-1.958, 1.955, 8.372], [-5.889, -1.925, 8.375], [-1.973, 5.946, 8.376], [-9.834, 1.933, 8.408], [-9.812, -2.002, 8.4], [-5.922, 3.96, 9.712], [-1.965, 3.956, 9.696], [-1.961, 0.022, 9.763], [-5.894, 0.014, 9.757], [-9.817, 3.891, 9.774], [-9.818, -0.049, 9.774], [-3.943, 3.922, 10.977], [-3.931, 0.162, 11.106], [-7.862, 3.848, 11.102], [-11.778, 3.882, 11.104], [-0.014, 3.841, 11.051], [-7.845, -0.076, 11.116], [-3.926, 6.019, 12.58], [-7.935, -2.051, 12.704], [0.075, 5.811, 12.621], [-0.153, 1.873, 12.681], [-3.935, 2.11, 12.723], [-7.695, 1.85, 12.676], [-5.791, 4.021, 13.367], [-2.048, 3.999, 13.278], [-1.715, -0.339, 13.928], [-6.086, -0.355, 13.954], [-9.256, 3.219, 14.262], [-10.23, -0.574, 13.984], [-3.924, 6.001, 15.132], [-8.261, -2.015, 15.26], [-1.096, 2.148, 15.175], [-6.628, 2.095, 15.142], [-11.348, 1.823, 15.112], [-3.891, 3.081, 15.474], [-3.838, 0.574, 16.054], [-8.608, 0.63, 15.966], [-10.774, -3.029, 16.006], [-1.74, 4.703, 15.983], [-6.03, 4.705, 16.179], [-1.508, -0.442, 16.661], [-6.133, -0.566, 16.746], [-8.271, 3.525, 16.913], [-10.954, -0.392, 16.822], [-2.057, 2.383, 17.71], [-10.644, 2.348, 17.642], [-5.735, 2.172, 17.684], [-3.799, 5.711, 17.859], [-8.694, -1.785, 17.933], [-8.063, 0.994, 18.354], [-6.172, 4.616, 18.84], [-1.125, 5.077, 18.399], [-11.571, -2.744, 18.364], [-3.86, 0.392, 18.749], [-11.239, -0.456, 19.488], [-8.495, 3.302, 19.492], [-4.037, 3.32, 19.862], [-1.49, -0.461, 19.461], [-6.227, -0.622, 19.46], [-1.764, 1.994, 20.416], [-11.028, 2.112, 20.336], [-6.355, 1.936, 20.439], [-4.208, 5.909, 20.68], [-8.173, -2.217, 20.552], [-4.038, 0.794, 21.464], [-1.638, 4.789, 21.099], [-8.772, 0.569, 20.992], [-6.164, 4.354, 21.76], [-10.886, -3.004, 20.97], [-11.079, -0.406, 22.194], [-8.827, 3.21, 22.036], [-3.577, 3.544, 22.507], [-1.486, -0.411, 22.146], [-6.426, -0.527, 22.072]]}, "structure_relaxed_in_r2scan": {"lattice_angstrom": [[0.0, 7.861, 0.0], [-11.791, -3.931, 0.0], [-2.96, 1.471, 38.931]], "species": ["Ga", "Ga", "Ga", "Ga", "Ga", "Pd", "Pd", "Pd", "Pd", "Pd", "Sc", "Sc", "Pd", "Pd", "Sc", "Sc", "Sc", "P", "P", "P", "P", "P", "P", "Ga", "Ga", "Ga", "Ga", "Ga", "Ga", "As", "As", "As", "As", "As", "As", "Ga", "Ga", "Ga", "Ga", "Ga", "Ga", "P", "P", "P", "P", "P", "P", "Ga", "Ga", "Ga", "Ga", "Ga", "Ga", "As", "As", "As", "As", "As", "As", "Ga", "Ga", "Ga", "Ga", "Ga", "Ga", "P", "P", "P", "P", "P", "P", "Ga", "Ga", "Ga", "Ga", "Ga", "Ga", "As", "As", "As", "As", "As", "As", "Ga", "Ga", "Ga", "Ga", "Ga", "Ga", "P", "P", "P", "P", "P", "P", "Ga", "Ga", "Ga", "Ga", "Ga", "Ga", "As", "As", "As", "As", "As", "As", "Ga", "Ga", "Ga", "Ga", "Ga", "Ga", "P", "P", "P", "P", "P", "P", "Ga", "Ga", "Ga", "Ga", "Ga", "Ga", "As", "As", "As", "As", "As", "As", "Sc", "Sc", "Sc", "Sc", "Sc", "Sc", "Pd", "Pd", "Pd", "Pd", "Pd", "Pd", "Ga", "Ga", "Ga", "Ga", "Ga", "Pd", "Pd", "Pd", "Pd", "Sc", "Sc", "Sc", "Sc", "Sc", "Pd", "Pd", "Pd", "Pd", "Pd", "Ga", "Ga", "Ga", "Ga", "Ga", "Pd", "Pd", "Pd", "Pd", "Pd", "Sc", "Sc", "Sc", "Sc", "Sc", "Pd", "Pd", "Pd", "Pd", "Pd"], "cartesian_positions_angstrom": [[-3.718, 0.347, -15.958], [-10.195, -3.224, -15.922], [-5.675, 4.649, -15.897], [-0.643, 4.564, -15.715], [-8.064, 0.768, -15.97], [-7.888, 3.334, -15.318], [-0.536, -0.404, -14.901], [-6.007, -0.626, -15.14], [-3.159, 3.966, -14.824], [-10.076, -0.584, -15.114], [-5.362, 2.15, -14.204], [-10.143, 2.096, -14.013], [-2.568, 1.398, -14.05], [-1.22, 5.352, -13.36], [-7.987, -2.09, -13.727], [-4.14, 6.02, -13.553], [-11.707, -1.956, -13.407], [-5.911, 0.022, -12.711], [-9.761, -0.115, -12.668], [-1.785, -0.316, -12.617], [-2.215, 3.377, -12.656], [-9.801, 4.113, -12.469], [-5.944, 4.107, -12.575], [-3.886, 0.021, -11.28], [-0.029, 4.083, -11.342], [-7.808, -0.02, -11.261], [-4.011, 3.85, -11.142], [-11.768, 3.951, -11.058], [-7.831, 3.978, -11.11], [-7.855, 1.939, -9.782], [-3.906, 5.888, -9.779], [-0.016, 2.091, -9.769], [-11.758, 1.96, -9.701], [-3.954, 1.895, -9.727], [-7.846, -1.915, -9.695], [-5.868, 5.886, -8.303], [-1.961, 1.978, -8.312], [-1.966, 5.898, -8.303], [-9.79, 1.961, -8.287], [-9.843, -1.932, -8.307], [-5.92, 1.918, -8.297], [-9.821, 0.009, -6.937], [-9.824, 3.946, -6.964], [-5.893, -0.024, -6.939], [-5.89, 3.909, -6.966], [-1.961, 0.008, -6.962], [-1.972, 3.934, -6.953], [-7.861, 0.0, -5.61], [-7.861, 3.931, -5.61], [-3.93, 0.0, -5.61], [-3.93, 3.931, -5.61], [0.0, 0.0, -5.61], [0.0, 3.931, -5.61], [-7.861, 1.965, -4.171], [-7.861, -1.965, -4.171], [-3.93, 1.965, -4.171], [-3.93, 5.896, -4.171], [-11.791, -1.965, -4.171], [-11.791, 1.965, -4.171], [-9.826, 1.965, -2.731], [-9.826, -1.965, -2.731], [-5.896, 1.965, -2.731], [-5.896, 5.896, -2.731], [-1.965, 1.965, -2.731], [-1.965, 5.896, -2.731], [-9.826, 0.0, -1.39], [-9.826, 3.931, -1.39], [-5.896, 0.0, -1.39], [-5.896, 3.931, -1.39], [-1.965, 0.0, -1.39], [-1.965, 3.931, -1.39], [-7.861, 0.0, -0.048], [-7.861, 3.931, -0.048], [-3.93, 0.0, -0.048], [-3.93, 3.931, -0.048], [0.0, 0.0, -0.048], [0.0, 3.931, -0.048], [-7.861, 1.965, 1.39], [-7.861, -1.965, 1.39], [-3.93, 1.965, 1.39], [-3.93, 5.896, 1.39], [-11.791, -1.965, 1.39], [-11.791, 1.965, 1.39], [-9.826, 1.965, 2.83], [-9.826, -1.965, 2.83], [-5.896, 1.965, 2.83], [-5.896, 5.896, 2.83], [-1.965, 1.965, 2.83], [-1.965, 5.896, 2.83], [-9.826, 0.0, 4.172], [-9.826, 3.931, 4.172], [-5.896, 0.0, 4.172], [-5.896, 3.931, 4.172], [-1.965, 0.0, 4.172], [-1.965, 3.931, 4.172], [-7.861, 0.0, 5.513], [-7.861, 3.931, 5.513], [-3.93, 0.0, 5.513], [-3.93, 3.931, 5.513], [0.0, 0.0, 5.513], [0.0, 3.931, 5.513], [-7.873, 1.972, 6.958], [-7.858, -1.957, 6.952], [-3.93, 1.973, 6.953], [-3.932, 5.905, 6.94], [-11.779, -1.958, 6.96], [-11.791, 1.972, 6.957], [-5.902, 2.005, 8.384], [-1.96, 1.994, 8.386], [-5.886, -1.895, 8.378], [-1.977, 5.954, 8.377], [-9.834, 1.958, 8.41], [-9.81, -1.968, 8.404], [-5.919, 4.004, 9.698], [-1.95, 3.991, 9.705], [-1.982, 0.044, 9.737], [-5.883, 0.061, 9.739], [-9.843, 3.926, 9.753], [-9.787, -0.01, 9.764], [-3.944, 3.994, 10.987], [-3.934, 0.206, 11.11], [-7.883, 3.914, 11.077], [-11.819, 3.92, 11.089], [0.028, 3.889, 11.057], [-7.81, 0.014, 11.13], [-3.93, 6.079, 12.589], [-7.922, -1.985, 12.62], [0.058, 5.855, 12.584], [-0.226, 1.907, 12.604], [-3.951, 2.167, 12.689], [-7.687, 1.965, 12.628], [-5.826, 4.059, 13.368], [-2.041, 4.022, 13.291], [-1.695, -0.381, 14.016], [-6.106, -0.336, 14.07], [-9.372, 2.984, 14.368], [-10.204, -0.953, 14.143], [-3.924, 5.947, 15.135], [-8.088, -2.154, 15.168], [-1.045, 2.174, 15.195], [-6.686, 2.121, 15.144], [-11.356, 1.393, 15.006], [-3.888, 2.982, 15.419], [-3.782, 0.501, 16.115], [-8.621, 0.536, 15.937], [-10.742, -3.092, 16.106], [-1.817, 4.655, 16.025], [-5.936, 4.6, 16.197], [-1.357, -0.551, 16.6], [-6.137, -0.662, 16.767], [-8.331, 3.521, 16.901], [-10.952, -0.493, 16.936], [-2.088, 2.334, 17.72], [-10.632, 2.223, 17.652], [-5.717, 2.15, 17.691], [-3.795, 5.72, 17.884], [-8.659, -1.809, 17.879], [-8.049, 0.973, 18.319], [-6.186, 4.62, 18.836], [-1.157, 4.993, 18.441], [-11.602, -2.808, 18.44], [-3.928, 0.38, 18.787], [-11.174, -0.516, 19.549], [-8.474, 3.293, 19.494], [-4.068, 3.328, 19.904], [-1.543, -0.514, 19.477], [-6.289, -0.644, 19.546], [-1.837, 1.94, 20.422], [-11.073, 2.074, 20.322], [-6.348, 1.909, 20.424], [-4.159, 5.901, 20.682], [-8.34, -2.174, 20.514], [-4.053, 0.756, 21.504], [-1.621, 4.711, 21.128], [-8.743, 0.61, 21.014], [-6.26, 4.427, 21.706], [-10.959, -3.066, 21.036], [-10.998, -0.441, 22.28], [-8.861, 3.211, 22.028], [-3.607, 3.512, 22.521], [-1.532, -0.463, 22.196], [-6.42, -0.544, 22.171]]}}, {"contact_face": "(100)", "contact_strains_percent": [-1.9, -1.9], "area_angstrom2": 77.2, "formula": "As25Ga65P25Pd32Sc22", "electron_barrier_eV": 0.72, "hole_barrier_eV": 1.09, "interface_energy_J_per_m2": 0.74, "k_mesh": [4, 4, 1], "largest_force_eV_per_angstrom": 0.076, "relaxation_settled": true, "thickest_mixed_layer_angstrom": 0.2, "contact_atoms": 74, "contact_atoms_over_3.6_angstrom_from_the_semiconductors": 54, "structure_from_the_learned_potential": {"lattice_angstrom": [[-7.861, 3.931, 0.0], [-3.93, -7.861, 0.0], [4.096, 2.191, 42.554]], "species": ["Ga", "Ga", "Ga", "Ga", "Sc", "Sc", "Sc", "Sc", "Pd", "Pd", "Pd", "Pd", "Pd", "Pd", "Pd", "Pd", "Sc", "Ga", "Ga", "Ga", "Ga", "Sc", "Sc", "Sc", "P", "Sc", "P", "P", "P", "P", "Ga", "Ga", "Ga", "Ga", "Ga", "As", "As", "As", "As", "As", "Ga", "Ga", "Ga", "Ga", "Ga", "P", "P", "P", "P", "P", "Ga", "Ga", "Ga", "Ga", "Ga", "As", "As", "As", "As", "As", "Ga", "Ga", "Ga", "Ga", "Ga", "P", "P", "P", "P", "P", "Ga", "Ga", "Ga", "Ga", "Ga", "As", "As", "As", "As", "As", "Ga", "Ga", "Ga", "Ga", "Ga", "P", "P", "P", "P", "P", "Ga", "Ga", "Ga", "Ga", "Ga", "As", "As", "As", "As", "As", "Ga", "Ga", "Ga", "Ga", "Ga", "P", "P", "P", "P", "P", "Ga", "Ga", "Ga", "Ga", "Ga", "As", "As", "As", "As", "Sc", "As", "Sc", "Sc", "Sc", "Ga", "Ga", "Ga", "Ga", "Sc", "Pd", "Pd", "Pd", "Pd", "Pd", "Pd", "Pd", "Pd", "Sc", "Sc", "Sc", "Sc", "Ga", "Ga", "Ga", "Ga", "Pd", "Pd", "Pd", "Pd", "Pd", "Pd", "Pd", "Pd", "Sc", "Sc", "Sc", "Sc", "Ga", "Ga", "Ga", "Ga", "Pd", "Pd", "Pd", "Pd", "Pd", "Pd", "Pd", "Pd"], "cartesian_positions_angstrom": [[-6.138, 1.935, -18.12], [-2.214, -0.023, -18.142], [-8.075, -1.998, -17.993], [-4.148, -3.951, -18.035], [-6.939, -4.993, -17.911], [-11.19, -2.976, -17.895], [-5.023, -1.048, -17.891], [-9.217, 1.04, -17.869], [-9.006, -3.908, -16.409], [-9.87, -1.132, -16.35], [-7.17, -0.112, -16.331], [-4.458, 1.162, -16.338], [-6.306, -2.858, -16.302], [-7.71, 2.656, -16.234], [-4.726, -5.275, -15.815], [-3.573, -2.661, -15.745], [-2.148, -0.031, -15.272], [-10.981, -3.129, -14.996], [-5.167, -0.857, -14.982], [-7.074, -4.991, -14.958], [-9.094, 0.957, -14.9], [-6.046, 1.933, -14.265], [-8.199, -2.049, -14.253], [-4.533, -5.573, -13.046], [-6.393, -3.722, -13.033], [-3.689, -2.227, -12.99], [-9.595, -0.142, -12.809], [-10.067, -3.795, -12.712], [-5.742, -0.136, -12.645], [-2.026, -0.001, -12.611], [-8.024, -3.87, -11.329], [-7.775, -0.075, -11.296], [-0.084, -0.126, -11.224], [-3.905, 0.162, -11.192], [-3.928, -3.953, -10.978], [-7.824, 1.88, -9.793], [-7.863, -1.982, -9.787], [-7.9, -5.785, -9.776], [-3.876, -1.875, -9.717], [-3.949, -6.0, -9.701], [-5.914, -1.977, -8.319], [-5.9, 1.967, -8.3], [-9.784, -1.97, -8.295], [-1.903, -1.979, -8.297], [-5.938, -5.876, -8.295], [-9.828, -3.937, -6.962], [-1.966, -3.937, -6.967], [-5.894, -3.924, -6.965], [-5.894, -0.006, -6.978], [-1.966, 0.0, -6.976], [-7.861, -3.931, -5.61], [-7.861, 0.0, -5.61], [-3.93, -3.931, -5.61], [-3.93, 0.0, -5.61], [0.0, 0.0, -5.61], [-7.861, -1.965, -4.171], [-7.861, 1.965, -4.171], [-3.93, -1.965, -4.171], [-3.93, 1.965, -4.171], [-3.93, -5.896, -4.171], [-9.826, -1.965, -2.731], [-1.965, -1.965, -2.731], [-5.896, -1.965, -2.731], [-5.896, 1.965, -2.731], [-5.896, -5.896, -2.731], [-9.826, -3.931, -1.39], [-1.965, -3.931, -1.39], [-5.896, -3.931, -1.39], [-5.896, 0.0, -1.39], [-1.965, 0.0, -1.39], [-7.861, -3.931, -0.048], [-7.861, 0.0, -0.048], [-3.93, -3.931, -0.048], [-3.93, 0.0, -0.048], [0.0, 0.0, -0.048], [-7.861, -1.965, 1.39], [-7.861, 1.965, 1.39], [-3.93, -1.965, 1.39], [-3.93, 1.965, 1.39], [-3.93, -5.896, 1.39], [-9.826, -1.965, 2.83], [-1.965, -1.965, 2.83], [-5.896, -1.965, 2.83], [-5.896, 1.965, 2.83], [-5.896, -5.896, 2.83], [-9.826, -3.931, 4.172], [-1.965, -3.931, 4.172], [-5.896, -3.931, 4.172], [-5.896, 0.0, 4.172], [-1.965, 0.0, 4.172], [-7.861, -3.931, 5.513], [-7.861, 0.0, 5.513], [-3.93, -3.931, 5.513], [-3.93, 0.0, 5.513], [0.0, 0.0, 5.513], [-7.872, -1.962, 6.954], [-7.87, 1.97, 6.972], [-3.926, -1.964, 6.963], [-3.916, 1.96, 6.961], [-3.934, -5.901, 6.973], [-5.882, 2.002, 8.367], [-5.9, -1.993, 8.366], [-9.825, -1.954, 8.39], [-1.978, -2.008, 8.407], [-5.898, -5.892, 8.412], [-5.977, 0.018, 9.684], [-9.723, -3.905, 9.748], [-5.909, -3.922, 9.751], [-1.904, -0.043, 9.769], [-2.027, -3.959, 9.784], [-3.992, 0.046, 10.936], [-11.6, -3.956, 11.097], [-7.949, 0.049, 11.105], [-4.003, -3.991, 11.147], [-7.799, -3.82, 11.182], [-7.817, 1.993, 12.601], [-4.004, -6.003, 12.63], [-7.77, -1.788, 12.703], [-4.083, -2.176, 12.794], [-2.176, -0.217, 12.916], [-7.629, -5.484, 12.977], [-5.552, 0.423, 13.159], [-5.996, -3.601, 14.321], [-9.871, -1.783, 14.44], [-2.965, -2.714, 14.996], [-8.95, -4.734, 15.012], [-4.838, -6.642, 15.038], [-7.107, -0.786, 15.125], [-7.923, 2.16, 15.304], [-2.728, -0.347, 15.744], [-5.327, 0.812, 15.942], [-6.822, -5.481, 16.36], [-4.054, -4.645, 16.393], [-5.098, -1.94, 16.374], [-10.689, -3.46, 16.417], [-9.111, -0.066, 16.437], [-7.886, -2.798, 16.472], [-5.025, -6.799, 17.949], [-2.968, -2.576, 17.962], [-8.956, -4.875, 17.98], [-6.91, -0.672, 18.011], [-3.979, 0.196, 18.095], [-5.957, -3.728, 18.053], [-7.927, 2.164, 18.184], [-9.9, -1.771, 18.177], [-10.864, -3.733, 19.667], [-8.954, 0.21, 19.665], [-6.922, -5.71, 19.682], [-4.984, -1.756, 19.688], [-5.939, 1.153, 19.768], [-7.894, -2.806, 19.604], [-2.042, -0.746, 19.764], [-4.04, -4.67, 19.564], [-5.956, -3.736, 21.304], [-3.996, 0.202, 21.366], [-9.907, -1.761, 21.259], [-7.918, 2.16, 21.308], [-4.977, -6.632, 21.311], [-3.042, -2.75, 21.311], [-8.888, -4.723, 21.311], [-6.942, -0.828, 21.308], [-7.94, -2.784, 22.905], [-5.966, 1.158, 22.977], [-4.007, -4.69, 22.951], [-2.01, -0.763, 22.932], [-6.978, -5.712, 23.047], [-4.953, -1.753, 23.034], [-10.883, -3.726, 22.86], [-8.892, 0.185, 22.844]]}, "structure_relaxed_in_r2scan": {"lattice_angstrom": [[-7.861, 3.931, 0.0], [-3.93, -7.861, 0.0], [4.089, 2.197, 42.573]], "species": ["Ga", "Ga", "Ga", "Ga", "Sc", "Sc", "Sc", "Sc", "Pd", "Pd", "Pd", "Pd", "Pd", "Pd", "Pd", "Pd", "Sc", "Ga", "Ga", "Ga", "Ga", "Sc", "Sc", "Sc", "P", "Sc", "P", "P", "P", "P", "Ga", "Ga", "Ga", "Ga", "Ga", "As", "As", "As", "As", "As", "Ga", "Ga", "Ga", "Ga", "Ga", "P", "P", "P", "P", "P", "Ga", "Ga", "Ga", "Ga", "Ga", "As", "As", "As", "As", "As", "Ga", "Ga", "Ga", "Ga", "Ga", "P", "P", "P", "P", "P", "Ga", "Ga", "Ga", "Ga", "Ga", "As", "As", "As", "As", "As", "Ga", "Ga", "Ga", "Ga", "Ga", "P", "P", "P", "P", "P", "Ga", "Ga", "Ga", "Ga", "Ga", "As", "As", "As", "As", "As", "Ga", "Ga", "Ga", "Ga", "Ga", "P", "P", "P", "P", "P", "Ga", "Ga", "Ga", "Ga", "Ga", "As", "As", "As", "As", "Sc", "As", "Sc", "Sc", "Sc", "Ga", "Ga", "Ga", "Ga", "Sc", "Pd", "Pd", "Pd", "Pd", "Pd", "Pd", "Pd", "Pd", "Sc", "Sc", "Sc", "Sc", "Ga", "Ga", "Ga", "Ga", "Pd", "Pd", "Pd", "Pd", "Pd", "Pd", "Pd", "Pd", "Sc", "Sc", "Sc", "Sc", "Ga", "Ga", "Ga", "Ga", "Pd", "Pd", "Pd", "Pd", "Pd", "Pd", "Pd", "Pd"], "cartesian_positions_angstrom": [[-6.131, 1.937, -18.158], [-2.192, -0.027, -18.219], [-8.085, -1.996, -18.012], [-4.146, -3.947, -18.024], [-6.958, -5.06, -17.88], [-11.17, -3.026, -17.912], [-5.001, -0.98, -17.868], [-9.204, 1.074, -17.846], [-9.003, -3.868, -16.442], [-9.937, -1.11, -16.422], [-7.185, -0.156, -16.353], [-4.607, 1.236, -16.202], [-6.252, -2.878, -16.418], [-7.632, 2.606, -16.18], [-4.759, -5.307, -15.824], [-3.582, -2.664, -15.68], [-2.176, -0.034, -15.368], [-10.996, -3.13, -15.027], [-5.198, -0.885, -14.974], [-7.09, -4.937, -14.972], [-9.09, 0.933, -14.918], [-6.09, 1.932, -14.14], [-8.231, -2.056, -14.288], [-4.603, -5.526, -13.096], [-6.478, -3.71, -13.038], [-3.65, -2.235, -12.962], [-9.494, -0.105, -12.818], [-10.086, -3.747, -12.696], [-5.706, -0.17, -12.611], [-2.016, 0.017, -12.63], [-8.043, -3.859, -11.314], [-7.734, -0.078, -11.278], [-0.109, -0.114, -11.224], [-3.864, 0.18, -11.184], [-3.932, -3.977, -10.967], [-7.824, 1.887, -9.777], [-7.864, -1.978, -9.753], [-7.89, -5.777, -9.744], [-3.873, -1.878, -9.72], [-3.946, -6.007, -9.673], [-5.897, -1.967, -8.321], [-5.901, 1.968, -8.295], [-9.796, -1.976, -8.28], [-1.912, -1.974, -8.297], [-5.926, -5.874, -8.278], [-9.823, -3.939, -6.94], [-1.966, -3.934, -6.95], [-5.892, -3.914, -6.947], [-5.895, -0.003, -6.96], [-1.964, 0.002, -6.955], [-7.861, -3.931, -5.61], [-7.861, 0.0, -5.61], [-3.93, -3.931, -5.61], [-3.93, 0.0, -5.61], [0.0, 0.0, -5.61], [-7.861, -1.965, -4.171], [-7.861, 1.965, -4.171], [-3.93, -1.965, -4.171], [-3.93, 1.965, -4.171], [-3.93, -5.896, -4.171], [-9.826, -1.965, -2.731], [-1.965, -1.965, -2.731], [-5.896, -1.965, -2.731], [-5.896, 1.965, -2.731], [-5.896, -5.896, -2.731], [-9.826, -3.931, -1.39], [-1.965, -3.931, -1.39], [-5.896, -3.931, -1.39], [-5.896, 0.0, -1.39], [-1.965, 0.0, -1.39], [-7.861, -3.931, -0.048], [-7.861, 0.0, -0.048], [-3.93, -3.931, -0.048], [-3.93, 0.0, -0.048], [0.0, 0.0, -0.048], [-7.861, -1.965, 1.39], [-7.861, 1.965, 1.39], [-3.93, -1.965, 1.39], [-3.93, 1.965, 1.39], [-3.93, -5.896, 1.39], [-9.826, -1.965, 2.83], [-1.965, -1.965, 2.83], [-5.896, -1.965, 2.83], [-5.896, 1.965, 2.83], [-5.896, -5.896, 2.83], [-9.826, -3.931, 4.172], [-1.965, -3.931, 4.172], [-5.896, -3.931, 4.172], [-5.896, 0.0, 4.172], [-1.965, 0.0, 4.172], [-7.861, -3.931, 5.513], [-7.861, 0.0, 5.513], [-3.93, -3.931, 5.513], [-3.93, 0.0, 5.513], [0.0, 0.0, 5.513], [-7.87, -1.966, 6.938], [-7.866, 1.966, 6.956], [-3.93, -1.965, 6.954], [-3.912, 1.961, 6.951], [-3.934, -5.898, 6.958], [-5.882, 1.988, 8.37], [-5.908, -1.997, 8.373], [-9.824, -1.958, 8.389], [-1.971, -2.005, 8.407], [-5.891, -5.895, 8.42], [-5.993, 0.001, 9.671], [-9.713, -3.908, 9.726], [-5.909, -3.928, 9.751], [-1.886, -0.04, 9.74], [-2.034, -3.963, 9.766], [-3.982, 0.051, 10.891], [-11.592, -3.967, 11.08], [-7.969, 0.05, 11.107], [-4.001, -3.994, 11.16], [-7.801, -3.836, 11.206], [-7.818, 1.988, 12.574], [-3.996, -6.024, 12.622], [-7.78, -1.774, 12.708], [-4.067, -2.205, 12.816], [-2.192, -0.188, 12.884], [-7.643, -5.442, 13.039], [-5.528, 0.411, 13.113], [-6.015, -3.569, 14.328], [-9.87, -1.786, 14.459], [-2.999, -2.716, 15.006], [-8.933, -4.72, 15.032], [-4.827, -6.657, 15.051], [-7.108, -0.776, 15.131], [-7.921, 2.157, 15.296], [-2.748, -0.334, 15.683], [-5.322, 0.814, 15.904], [-6.794, -5.478, 16.358], [-4.03, -4.66, 16.415], [-5.105, -1.92, 16.398], [-10.715, -3.505, 16.444], [-9.098, -0.021, 16.434], [-7.908, -2.782, 16.502], [-5.031, -6.753, 17.958], [-2.983, -2.564, 17.944], [-8.932, -4.906, 17.956], [-6.921, -0.713, 18.027], [-3.98, 0.188, 18.097], [-5.961, -3.722, 18.062], [-7.919, 2.162, 18.183], [-9.908, -1.754, 18.148], [-10.853, -3.772, 19.631], [-8.962, 0.264, 19.653], [-6.93, -5.764, 19.745], [-4.973, -1.71, 19.751], [-5.954, 1.139, 19.775], [-7.939, -2.86, 19.585], [-2.028, -0.736, 19.758], [-4.019, -4.615, 19.568], [-5.97, -3.734, 21.28], [-3.988, 0.202, 21.415], [-9.904, -1.764, 21.189], [-7.923, 2.172, 21.341], [-4.966, -6.65, 21.311], [-3.013, -2.723, 21.32], [-8.914, -4.741, 21.313], [-6.957, -0.82, 21.306], [-7.967, -2.778, 22.829], [-5.992, 1.165, 22.988], [-3.987, -4.698, 22.845], [-1.984, -0.752, 22.982], [-7.0, -5.672, 23.044], [-4.925, -1.792, 23.011], [-10.893, -3.703, 22.884], [-8.886, 0.172, 22.867]]}}], "notes_on_the_results": {"notes": ["the search could add or remove atoms at the chemical potentials given, as if from a reservoir, and the interface energy includes what that gained; had the two crystals been their only source, with pure elements left over or the alloy's proportions shifted, the same cells would give 1.82 J/m², or less if those elements reacted in turn", "along (001) this ordered alloy is a stack of pure planes, and the search tried only three of each face's four endings, so which parent compound's layer meets the contact, and a surplus of up to a plane, may come from that limit or from only a slight preference"]}, "run_times": ["structure search with the learned potential PET-MAD, 2 runs (169 to 182 atoms): 713 to 815 s each on 16 vCPUs (AMD EPYC).", "r²SCAN relaxation of a contact's cell in our DFT code, 2 runs (169 to 182 atoms): 107 to 143 s each on 32 vCPUs (AMD EPYC).", "r²SCAN single point of a contact's cell in our DFT code, 2 runs (169 to 182 atoms): 140 to 142 s each on 32 vCPUs (AMD EPYC, Intel Xeon).", "r²SCAN single point of the bulk semiconductor in our DFT code (4 atoms): 4 s on 16 vCPUs (AMD EPYC).", "r²SCAN single points of the bulk references in our DFT code, 6 runs (1 to 4 atoms): 3 to 11 s each on 8 vCPUs (AMD EPYC, Intel Xeon).", "r²SCAN single points of the bulk references in our DFT code (2 atoms): 3 s on 16 vCPUs (AMD EPYC)."]}